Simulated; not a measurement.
{"formula": "BaCu3", "space_group": "P6_3/mmc", "property": "Bader charges", "method": {"name": "r²SCAN, with Bader's analysis of the density", "program": "our DFT code", "known_error": "In our tests on over 100 crystals, our DFT code's and VASP's mean charges of an element differed by 0.01 e in the median, and by about 0.3 e at most, in perchlorates, where our DFT code's match a calculation with all the electrons."}, "notes": ["Sites are numbered by element in the order of the structure's list, and are given only where an element's atoms differ by 0.05 e or more.", "A Bader charge is not an oxidation state: in a salt it's usually smaller, and in an alloy it also counts how the atoms share the space.", "Our own script averages the atoms' charges, and gives any maximum of the density on a bond between two like atoms of a non-metal or metalloid to those atoms.", "Electrons between the atoms, as in an electride, count as an atom's unless the density has a maximum there."], "structure": {"cell": {"a": 4.237, "c": 10.966}, "sites": [["Ba", "2c", "1/3", "2/3", 0.25], ["Cu", "2a", 0, 0, 0], ["Cu", "4f", "1/3", "2/3", 0.5296]], "relaxed_in": "r²SCAN", "starting_structure": "a calculated one from the Alexandria database"}, "values": {"mean_charges_e": {"Ba": 1.16, "Cu": -0.39}, "charges_of_unlike_sites_e": {"Cu1": -0.34, "Cu2": -0.41}, "mean_basin_volumes_Å3": {"Ba": 29.7, "Cu": 18.5}}, "ground_state": {"method": "r²SCAN", "program": "our DFT code", "energy_above_hull_meV_per_atom": 0, "magnetic_order": "none"}, "run_times": {"this_property": ["Our DFT code, r²SCAN single point with Bader charges (8 atoms, 720 k-points): 30 s on 4 vCPUs (Intel Xeon)."]}}